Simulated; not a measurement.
{"formula": "NdNi4Cd", "space_group": "F-43m", "property": "phonon-limited electrical resistivity", "method": {"name": "An attempt at harmonic phonons and their coupling to each spin's electrons by linear response in PBEsol, without spin–orbit coupling", "program": "our DFT code", "known_error": "It leaves out magnons and disorder of the spins, and in our tests it gave 0.24 to 0.79 times the measured resistivities of seven magnets that are ordered at 300 K, and Fe's current a polarisation of 21%, against 77% measured in a film (arXiv:2412.20531), but no crystal in those tests has 4f moments."}, "notes": ["It's in PBEsol since we don't run r²SCAN's linear response on magnets.", "The remaining notes are on the crystal's structure and ground state.", "Nd is calculated as trivalent, with its 4f electrons held in the core, so their moment and levels are left out. Its PAW file is pslibrary's, regenerated with an added f projector that was set by agreement with VASP."], "caution": "The crystal's structure or ground state is in some doubt; see the notes after the results.", "structure": {"cell": {"a": 7.064}, "sites": [["Nd", "4a", 0, 0, 0], ["Ni", "16e", 0.6233, 0.6233, 0.6233], ["Cd", "4c", 0.25, 0.25, 0.25]], "relaxed_in": "r²SCAN", "starting_structure": "a calculated one from the Materials Project"}, "values": {"resistivity_300K_microohm_cm": null}, "ground_state": {"method": "r²SCAN", "program": "our DFT code", "energy_above_hull_meV_per_atom": 2, "magnetic_order_without_4f_moments": "ferromagnetic"}, "notes_on_the_results": {"notes": ["No value is given. PBEsol loses its moments, so the response would be of another state than the ground state's. Either state may be the real one.", "The remaining notes are on the crystal's structure and ground state.", "DFT often gives a metal weak moments, outside its 4f shells, that the real one lacks, so this one's may not be real. In the real crystal, ordered 4f spins can induce such weak moments, and set their order."]}, "run_times": {"this_property": ["Our DFT code, PBEsol single point, 3 runs (6 atoms): from 6 s (5×5×5 k-mesh, spin-polarised) to 21 s (1,024 k-points, spin-polarised) on 4 vCPUs (AMD EPYC), summing to 34 s.", "Our DFT code, PBEsol relaxation (6 atoms, 432 k-points, spin-polarised, 5 steps): 43 s on 4 vCPUs (AMD EPYC).", "Together these used 5.1 vCPU-minutes."]}}